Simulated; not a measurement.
{"formula": "BaAu2SiSe4", "space_group": "I222", "property": "lattice thermal conductivity", "of": {"temperature_K": 300}, "method": {"name": "the phonons' Boltzmann equation with three-phonon, four-phonon and isotope scattering, and wave-like tunnelling between branches, on forces from r²SCAN+rVV10", "program": "The DFT code, phono3py 4.13 and FourPhonon 1.3, with our own scripts for the force constants", "known_error": "In our test of r²SCAN near 300 K on 44 crystals that are bonded in three dimensions, it lay typically 13% above single crystals' measured values and 50% above polycrystals', and one in ten was off by a factor of 2."}, "notes": ["The crystal is taken as perfectly ordered, and any mixing of its elements on one kind of site, as in a solid solution, would usually lower the conductivity, and greatly if their masses differ widely.", "The conductivity is a mean over directions, for the perfect lattice as it is at 0 K, whether or not that survives to this temperature.", "The force constants were fitted to the forces in 178 randomly displaced supercells, with Born charges found by perturbation theory with r²SCAN.", "The strongest bonds set the cubic forces' share, which says little of a loosely held atom.", "The carriers' medians are weighted by the heat that each mode carries, and that of the free path needn't be the product of the other two. These medians follow whichever modes still carry the heat, so more scattering can raise them.", "The carriers' speed along a direction is only its part that way, and the figures that name no direction are of the mean.", "Branches are counted from the lowest at each wavevector.", "The phonons' mesh has 1,386 wavevectors, and a listed mode's share of the heat is that of all its equivalent wavevectors together. The modes nearest Γ also stand for the longer waves that the mesh misses, so their shares, and those of the lowest frequencies, depend on the mesh.", "Tunnelling between branches is in the conductivity, and is left out of the shares of the heat and of the medians.", "Wavevectors q are in the reciprocal axes of the conventional cell.", "The values leave out spin–orbit coupling."], "caution": "The crystal's structure or ground state is in some doubt; see the notes after the results.", "structure": {"cell": {"a": 6.599, "b": 7.921, "c": 8.252}, "sites": [["Ba", "2a", 0, 0, 0], ["Au", "4j", 0, 0.5, 0.1762], ["Si", "2c", 0, 0, 0.5], ["Se", "8k", 0.1929, 0.1739, 0.6605]], "relaxed_in": "r²SCAN+rVV10", "starting_structure": "a calculated one, made by putting other elements into a structure from the Materials Project or the Crystallography Open Database and relaxing it with the learned potential PET-OMat"}, "values": {"conductivity_W_per_m_K": 1.1, "conductivity_by_axis_W_per_m_K": {"a": 1.6, "b": 0.51, "c": 1.1}, "isotopically_pure_conductivity_W_per_m_K": 1.1, "conductivity_in_100_nm_grains_W_per_m_K": 0.86, "conductivity_by_axis_within_one_100_nm_grain_W_per_m_K": {"a": 1.3, "b": 0.41, "c": 0.85}, "frequency_below_which_heat_is_carried_in_100_nm_grains_cm-1": {"50%": 31, "90%": 75}, "percent_of_heat_by_the_lowest_three_branches_in_100_nm_grains": 61, "lattice_thermal_diffusivity_mm2_per_s": 0.74, "isochoric_heat_capacity_MJ_per_m3_K": 1.45, "heat_carriers": {"median_free_path_nm": 10, "median_speed_km_per_s": 1.1, "median_lifetime_ps": 9.2, "percent_of_heat_capacity_that_carries_half_the_heat": 2.7}, "heat_carriers_along_the_best_direction": {"median_speed_km_per_s": 1.0, "median_lifetime_ps": 8.6, "percent_of_heat_capacity_that_carries_half_the_heat": 1.8}, "heat_carriers_along_the_worst_direction": {"median_speed_km_per_s": 0.81, "median_lifetime_ps": 11, "percent_of_heat_capacity_that_carries_half_the_heat": 0.63}, "frequency_below_which_heat_is_carried_cm-1": {"50%": 26, "90%": 71}, "percent_of_heat_by_frequency_cm-1": {"0 to 10": 10, "10 to 20": 24, "20 to 30": 24, "30 to 40": 11, "40 to 50": 8, "50 to 60": 9, "60 to 70": 4, "70 to 80": 3, "80 to 90": 1, "90 to 100": 2, "over 100": 4}, "percent_of_heat_by_branch": {"1": 26, "2": 24, "3": 18, "4": 4, "5": 5, "6": 4, "7 to 24": 20}, "modes_that_carry_the_most_heat": [{"branch": 3, "at": "q = (1/11, 0, 0)", "equivalent_wavevectors": 2, "frequency_cm-1": 16, "speed_km_per_s": 3.2, "lifetime_ps": 56, "percent_of_heat": 2.7}, {"branch": 3, "at": "q = (1/11, 0, 1/7)", "equivalent_wavevectors": 4, "frequency_cm-1": 20, "speed_km_per_s": 2.7, "lifetime_ps": 30, "percent_of_heat": 2.1}, {"branch": 3, "at": "q = (0, 0, 1/7)", "equivalent_wavevectors": 2, "frequency_cm-1": 15, "speed_km_per_s": 2.4, "lifetime_ps": 54, "percent_of_heat": 1.9}, {"branch": 1, "at": "q = (1/11, 0, 0)", "equivalent_wavevectors": 2, "frequency_cm-1": 6, "speed_km_per_s": 1.4, "lifetime_ps": 210, "percent_of_heat": 1.7}, {"branch": 2, "at": "q = (1/11, 0, 1/7)", "equivalent_wavevectors": 4, "frequency_cm-1": 12, "speed_km_per_s": 1.6, "lifetime_ps": 70, "percent_of_heat": 1.7}, {"branch": 3, "at": "q = (1/11, 1/9, 1/7)", "equivalent_wavevectors": 8, "frequency_cm-1": 23, "speed_km_per_s": 2.5, "lifetime_ps": 15, "percent_of_heat": 1.6}, {"branch": 2, "at": "q = (0, 0, 1/7)", "equivalent_wavevectors": 2, "frequency_cm-1": 8, "speed_km_per_s": 1.4, "lifetime_ps": 120, "percent_of_heat": 1.5}, {"branch": 2, "at": "q = (1/11, 1/9, 1/7)", "equivalent_wavevectors": 8, "frequency_cm-1": 14, "speed_km_per_s": 1.5, "lifetime_ps": 37, "percent_of_heat": 1.4}], "heat_capacity_weighted_anharmonic_linewidth_percent_of_frequency": 3.0, "cubic_forces_at_classical_thermal_displacements_percent_of_harmonic": 21, "four_phonon_percent_of_heat_carrying_phonons_scattering": 13, "tunnelling_percent_of_conductivity": 7}, "ground_state": {"method": "r²SCAN+rVV10", "program": "dft", "energy_above_hull_meV_per_atom": 26, "magnetic_order": "none"}, "notes_on_the_results": {"notes": ["The conductivity would be 15% higher without four-phonon scattering, and 1% lower in the relaxation-time approximation.", "Our own correction for the longest sound waves, which phono3py's mesh samples poorly, gives 9% of the conductivity.", "The grains' walls are taken to scatter every phonon. The conductivity in grains includes 0.08 W/(m K) of tunnelling, which was calculated again with the walls' scattering added to the modes' widths. The values by axis within one grain include tunnelling.", "Tunnelling isn't calculated again for the mean values without four-phonon scattering and with one isotope of each element, but is held at 0.08 W/(m K).", "By the fitted force constants, the lowest optical mode at Γ is 28 cm⁻¹, with 49% of its kinetic energy on Ba, 30% on Se and 20% on Au; and the lowest mode of the waves that double the cell, at q = (1/2, 1/2, 0), is 16 cm⁻¹, with 49% of its kinetic energy on Se and 38% on Au. Under 40 cm⁻¹ the fit can be off by tens of cm⁻¹, and can hide a weak instability. A mode can be low because its atoms are heavy, so these shares needn't show which atom is held most loosely.", "A separate calculation of its harmonic spectrum, by frozen waves, found no imaginary mode at its own wavevectors.", "The remaining notes are on the crystal's structure and ground state.", "At its size, the gap in r²SCAN+rVV10 is typically 20 to 40% too narrow, by our tests, and can be under half the real one."]}, "run_times": {"this_property": ["Drawing of randomly displaced supercells: 1 s on 4 vCPUs (Intel Xeon).", "r²SCAN+rVV10 single point, 140 runs: from 7 s (32 atoms, 9 k-points) to 51 s (40 atoms, 18 k-points) on 16 vCPUs, summing to 36 min.", "r²SCAN+rVV10 single point, 42 runs (24 atoms): from 20 s (9 k-points) to 46 s (12 k-points) on 4 vCPUs (Intel Xeon), summing to 25 min.", "r²SCAN DFPT permittivity and Born charges with their ground state (8 atoms, 96 k-points, further k-points of its own for the field's response): 1.8 min on 4 vCPUs (Intel Xeon 6975P-C).", "phono3py and FourPhonon, phonon Boltzmann transport with three-phonon scattering and randomly sampled four-phonon processes, after a fit of force constants to given forces (8 atoms, 1,386 three-phonon q-points): 4.6 min on 16 vCPUs (AMD EPYC).", "Together these used 13 vCPU-hours."]}}